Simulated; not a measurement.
{"formula": "Rb2CaEuSb2", "space_group": "P-4m2", "property": "magnetic ordering temperature, exchange couplings and magnons", "method": {"name": "r²SCAN+U (U = 5.4 eV on Eu) linear response, with a classical Monte Carlo", "program": "The DFT code and UppASD 6.0.2", "known_error": "It gave 0.5 to 2.9 times the measured one, and came within a quarter for none."}, "notes": ["The spins are turned slightly, with all the electrons free to relax, and the energy is mapped on E = −Σ J e·e over pairs of unit vectors, so a positive J favours parallel spins.", "The Curie–Weiss temperature is much rougher than an ordering temperature, and can have the wrong sign where couplings compete.", "A coupling's neighbours are the number of such pairs that an atom of its first site has, on average.", "With the same couplings, quantum spins S would have mean-field and Curie–Weiss temperatures (S + 1)/S times as large as these classical ones.", "The model leaves out the spins' dipolar energy, which matters where they order at a few kelvin.", "With a U the couplings and magnons may still be too strong. Classical spins order too low, which can hide that in the temperature.", "The values leave out spin–orbit coupling.", "The remaining notes are on the crystal's structure and ground state.", "r²SCAN can make the volume of a compound of divalent Eu 5% too small.", "r²SCAN puts europium's filled 4f states too high, so the real gap may be much wider than r²SCAN's.", "The ground state's two gaps alone don't show whether spin–orbit coupling has inverted the bands.", "With spin–orbit coupling a gap in r²SCAN+rVV10 is usually too narrow, unless the bands are inverted, so it needn't be nearer the real one than the gap without.", "r²SCAN+rVV10 can choose the wrong magnetic order, or give one to a crystal that really has none."], "caution": "Some of these results are doubtful; see the notes after them.", "structure": {"cell": {"a": 5.425, "c": 8.496}, "sites": [["Rb", "2g", 0, 0.5, 0.3666], ["Ca", "1a", 0, 0, 0], ["Eu", "1b", 0.5, 0.5, 0], ["Sb", "2g", 0, 0.5, 0.7996]], "relaxed_in": "r²SCAN+rVV10", "starting_structure": "a calculated one from the Open Quantum Materials Database"}, "values": {"neel_temperature_K": 13, "mean_field_temperature_K": 27, "curie_weiss_temperature_K": -29, "model_keeps_the_order": true, "magnon_bandwidth_meV": null, "mean_spins_with_what_they_induce_μB": {"Eu": 7.02}, "chief_couplings": [{"pair": "Eu–Eu", "distance_Å": 5.42, "neighbours": 4, "spins": "opposed", "J_meV": -1.8}, {"pair": "Eu–Eu", "distance_Å": 8.5, "neighbours": 2, "spins": "opposed", "J_meV": 0.01}, {"pair": "Eu–Eu", "distance_Å": 10.85, "neighbours": 4, "spins": "parallel", "J_meV": -0.13}]}, "ground_state": {"method": "r²SCAN+rVV10", "program": "dft", "energy_above_hull_meV_per_atom": 13, "magnetic_order": "antiferromagnetic"}, "notes_on_the_results": {"notes": ["Europium's couplings are weak, so they can be sensitive to the PAW data, to the U, and to the orbitals on which that acts, which here are orthogonalised pseudo-atomic ones.", "In this calculation it is an insulator.", "All of one atom's couplings add up to: Eu +7.02 meV. In such a sum each counts as positive where it favours this order. The model fades them out between 7 and 14 Å, and each sum is of the faded ones, though the chief couplings are given whole. In the model, parallel spins lie 7.2 meV per spin above this order, with the structure held.", "Cooled in UppASD, the model ends in another collinear order, 0.02 meV per spin below this order. That gain is only 0.5% of the cooled state's energy. In that state the Eu–Eu pairs at 8.50 Å that are opposed in this order have a mean cosine of +1.00, and the Eu–Eu pairs at 11.45 Å that are opposed in this order have a mean cosine of +1.00. It differs only in how its layers are stacked, so it counts as the same.", "In one direction its order has next to no stiffness, since its layers or chains are hardly coupled or since couplings cancel, and a lone layer or chain of such spins never quite orders. So the Monte Carlo's figure is only an estimate: the temperature at which the order spreads across the finite sample that was simulated, or across one of its layers. Whether and where the real crystal orders would depend on its anisotropy and on quantum fluctuations, which are left out.", "Since this order isn't stable in the model, it has no magnons.", "The response is on a k-mesh of 75 points, with a smearing of 0.05 eV."]}, "run_times": {"this_property": ["r²SCAN+U single point (12 atoms, 32 k-points, spin-polarised, light settings): 25 s on 4 vCPUs (Intel Xeon).", "r²SCAN+U single point with exchange couplings (12 atoms, 75 k-points, spin-polarised): 4.0 min on 16 vCPUs (Intel Xeon).", "UppASD, classical Heisenberg Monte Carlo temperature scan with the model's ground state (2 spins and 46 couplings per cell, supercells of some thousands of spins): 3.2 min on 2 vCPUs (AMD EPYC).", "Together these used 72 vCPU-minutes."]}}